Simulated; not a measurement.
{"formula": "Ti4Pd2In5", "space_group": "P2/m", "property": "electric field gradients and quadrupole couplings", "method": {"name": "r²SCAN", "program": "our DFT code", "known_error": "In our tests on 74 crystals, none a known magnet or with a U, 83 quadrupole couplings lay typically 10% from the measured ones, but small ones can be far off, and in four salts with nearly degenerate d orbitals Fe's Mössbauer splittings were mostly 1.6 to 3 times too large."}, "notes": ["The gradients are for atoms at rest. Vzz is the tensor's principal value of largest size. A coupling is the size of eQVzz/h, for the isotope's tabulated quadrupole moment Q (Stone, IAEA, INDC(NDS)-0833, 2021). A site's number counts its element's sites in the structure's order.", "Spin–orbit coupling is left out, which can move the gradients at and beside In. In our tests it moved some heavy elements' by next to nothing, and Bi's in Bi₂Se₃ by over half.", "The gradient at Pd is what is left of large parts that cancel. In our repeats of gradients over 0.3 × 10²¹ V/m² that passed our other checks, our DFT code's and VASP's sizes differed by over a quarter at 3 of 36 sites of Pd and 12 of 55 of Pt.", "The gradients are those of the magnetic state, whose order, uneven filling of the orbitals or slight distortion can give a site a gradient or an asymmetry that the structure's symmetry forbids. Where it makes a site's atoms differ, the largest is given. An NQR line leaves out the hyperfine field of that order, which would split it.", "The remaining notes are on the crystal's structure and ground state.", "r²SCAN can give a metal moments that are too large, or that the real one lacks, and can choose the wrong order."], "caution": "Some of these results are doubtful; see the notes after them.", "structure": {"cell": {"a": 7.429, "b": 3.054, "c": 9.258, "beta": 94.67}, "sites": [["Ti", "2m", 0.2781, 0, 0.5675], ["Ti", "2m", 0.3055, 0, 0.1383], ["Pd", "2n", 0.4218, 0.5, 0.3631], ["In", "1b", 0, 0.5, 0], ["In", "2n", 0.0388, 0.5, 0.3305], ["In", "2n", 0.3459, 0.5, 0.8594]], "relaxed_in": "r²SCAN", "starting_structure": "a calculated one from the Alexandria database"}, "values": {"sites": {"Ti1": {"Vzz_1e21_V_per_m2": 3.62, "asymmetry": 0.67, "isotope": "49Ti", "quadrupole_coupling_size_MHz": 21.6, "highest_NQR_line_MHz": 4.41}, "Ti2": {"Vzz_1e21_V_per_m2": 4.25, "asymmetry": 0.72, "isotope": "49Ti", "quadrupole_coupling_size_MHz": 25.4, "highest_NQR_line_MHz": 5.14}, "Pd": {"Vzz_1e21_V_per_m2": -4.87, "asymmetry": 0.43, "isotope": "105Pd", "quadrupole_coupling_size_MHz": 77.7, "highest_NQR_line_MHz": 22.6}, "In1": {"Vzz_1e21_V_per_m2": -15.9, "asymmetry": 0.84, "Vzz_axis": "at 31° to its shortest bond (to Ti)", "isotope": "115In", "quadrupole_coupling_size_MHz": 297, "highest_NQR_line_MHz": 46.5}, "In2": {"Vzz_1e21_V_per_m2": -11.0, "asymmetry": 0.46, "Vzz_axis": "at 16° to its shortest bond (to Pd)", "isotope": "115In", "quadrupole_coupling_size_MHz": 205, "highest_NQR_line_MHz": 33.6}, "In3": {"Vzz_1e21_V_per_m2": -10.7, "asymmetry": 0.3, "Vzz_axis": "at 12° to its shortest bond (to Pd)", "isotope": "115In", "quadrupole_coupling_size_MHz": 200, "highest_NQR_line_MHz": 33.1}}}, "ground_state": {"method": "r²SCAN", "program": "our DFT code", "energy_above_hull_meV_per_atom": 29, "magnetic_order": "antiferromagnetic"}, "notes_on_the_results": {"notes": ["By Löwdin's projections, In1's p orbital along the axis of Vzz holds 0.92 electrons, and the two across it 0.67 each on average; In2's p orbital along the axis of Vzz holds 0.94 electrons, and the two across it 0.72 each on average; In3's p orbital along the axis of Vzz holds 0.92 electrons, and the two across it 0.73 each on average. These counts move charge from anions to cations, so they compare only between sites with like neighbours, and to about 0.03 electron. In our tests such counts followed large changes of a gradient, but not always those of about 10%.", "At Ti1, Ti2 and Pd, a coarser mesh of k-points may change the gradient by up to a quarter, or by 0.04 × 10²¹ V/m² where it is small.", "Where the asymmetry is near 1, Vzz's sign and axis say little."]}, "run_times": {"this_property": ["Our DFT code, r²SCAN single point with electric field gradients, 2 runs (11 atoms, spin-polarised): 98 s (400 k-points) and 3.7 min (924 k-points) on 16 vCPUs (AMD EPYC).", "Our DFT code, r²SCAN single point (11 atoms, 400 k-points, spin-polarised): 2.0 min on 16 vCPUs (AMD EPYC).", "Together these used 2.0 vCPU-hours."]}}